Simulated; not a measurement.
{"formula": "YRh5", "space_group": "P6/mmm", "property": "surface energy and work function", "of": {"face": "(1 0 -1 1)", "termination": "half a plane of Rh, with Rh at 0.52 Å and YRh2 at 1.55 Å beneath it as cut"}, "method": {"name": "r²SCAN on a slab", "program": "dft", "known_error": "In our r²SCAN tests, work functions were 0.2 eV too low on average and up to 0.7 (37 faces of 16 crystals), and five elements' mean surface energies within 21% of measurement; compounds' are untested."}, "notes": ["The surface stress is rough: in our test on one face of a metal, it went from 0.8 to 1.9 N/m with the mesh and the thickness.", "The cut leaves half of one plane on each side, and a face that ends in a whole plane can have very different values.", "The cut breaks 31.1 Rh–Rh (2.59 to 2.99 Å) and 24.9 Y–Rh (2.99 to 3.36 Å) bonds per nm², for the two new faces together.", "The slab is bare and stoichiometric. A learned potential (PET-OMat) chose its cut and starting positions, from which r²SCAN relaxed it, with its middle held. A reconstruction may have been missed, and no other thickness was tried."], "values": {"surface_energy_J_per_m2": 1.99, "work_function_eV": 4.34, "tensile_surface_stress_averaged_over_directions_N_per_m": 1.7, "outer_atoms_move_out_from_slab_middle_A": {"Rh": -0.08}}, "structure": {"cell": {"a": 5.182, "c": 4.29}, "sites": [["Y", "1a", 0, 0, 0], ["Rh", "2c", "1/3", "2/3", 0], ["Rh", "3g", 0.5, 0, 0.5]], "relaxed_in": "r²SCAN", "starting_structure": "a measured one from the Crystallography Open Database", "slab": {"atoms": 60, "thickness_A": 15.5, "surface_cell": {"a": 6.73, "b": 9.95, "gamma": 74.0}}}, "ground_state": {"method": "r²SCAN", "program": "dft", "energy_above_hull_meV_per_atom": 79, "magnetic_order": "none"}, "notes_on_the_results": {"notes": ["Another cut of this face gives 1.98 J/m², as the mean of its two sides.", "Another cut of this face gives 1.99 J/m², as the mean of its two sides."]}, "run_times": {"this_property": ["The learned potential PET-OMat, first guess at the structure, which DFT may not use (6 atoms): 11 s on 4 vCPUs (AMD EPYC).", "The learned potential PET-OMat, screening and relaxations of candidate slabs, 4 runs (at most 112 atoms): from 63 s (1 face) to 5.4 min (12 faces) on 16 vCPUs (AMD EPYC), summing to 8.7 min.", "r²SCAN relaxation in a fixed cell, 2 runs (cell with vacuum, 5 steps): 45 s (18 atoms, 63 k-points) and 51 s (24 atoms, 49 k-points) on 4 vCPUs (Intel Xeon 6975P-C).", "r²SCAN relaxation in a fixed cell, 3 runs (cell with vacuum): from 1.8 min (30 atoms, 49 k-points, 5 steps) to 6.0 min (60 atoms, 24 k-points, 9 steps) on 16 vCPUs (AMD EPYC), summing to 11 min.", "r²SCAN single point, 6 runs: from 9 s (6 atoms, 1,936 k-points) to 7.5 min (30 atoms, 121 k-points, cell with vacuum) on 4 vCPUs, summing to 11 min.", "r²SCAN single point, 3 runs: from 38 s (12 atoms, 1,134 k-points) to 4.5 min (60 atoms, 54 k-points, cell with vacuum) on 16 vCPUs, summing to 7.3 min.", "Together these used 8.1 vCPU-hours.", "These runs were for 5 cuts of its faces together."]}}